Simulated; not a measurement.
{"formula": "LiNbO3", "space_group": "R3c", "property": "a dopant's or impurity's charge states, levels and formation energy", "of": {"defect": "Co on Li's site"}, "series": ["Guests on Li's site in LiNbO3 (R3c)", "Co on Li's site in different crystals"], "results": {"r²SCAN": {"method": {"name": "r²SCAN supercell at one k-point, searched from several starting structures in PBEsol, corrected for its size, and set against HSE06's band edges", "program": "VASP 6.6.1 for the supercells and the alignment of the band edges, and our DFT code for the host's permittivities, gap in HSE06 and competing phases, with our own scripts for the search, the relaxations and the size correction", "known_error": "As it's run here, against 45 measured levels of 3d metals on a site (19 in Si or Ge), this method was 0.21 eV off on average, or 17% of the gap (101% at worst), and mostly too high, where guessing mid-gap is 24% off. Any that it didn't find in the gap (8) count as at its edge. That missed our pass mark, since it often mistook the change from one guest to another. As it's run here, 30 levels of 3d metals were 0.19 eV from measured ones on average, or 22% of their mean depth, and mostly too high. Any that it didn't find in the gap (1) count as at its edge. The tests of the method as it's run here weren't blind: the calculation, and our rules for which values count, were refined after results on those cases had been seen, though nothing was fitted to them. With earlier builds and no larger supercell, a blind test passed our mark on 28 levels of Ti to Cu, nearly all in tetrahedral semiconductors, whose depths were 0.18 eV from measured ones on average (21% of the mean depth), though both in gaps of over 3.5 eV were 0.8 eV too high. Formation energies were checked only for 8 interstitial 3d metals in Si, and were 0.43 eV (16%) from measured ones on average, and mostly too low.", "formation_energies": "They are VASP's, all lowered by 0.04 eV, which is our DFT code's difference from it on single points at a charge of +2, each with its own elements. That is because VASP's PAW files here are lighter. At a charge of +5 the shifted energy still lies about 0.20 eV above our DFT code's."}, "values": {"host_band_gap_in_HSE06_eV": 5.03, "stable_charges": [5, 4, 3, 2, 1, 0, -1, -2], "further_charges_may_be_stable": true, "transition_levels": [{"charges": "+5/+4", "above_valence_band_eV": 0.91, "below_conduction_band_eV": 4.12}, {"charges": "+4/+3", "above_valence_band_eV": 1.03, "below_conduction_band_eV": 4.0}, {"charges": "+3/+2", "above_valence_band_eV": 1.47, "below_conduction_band_eV": 3.56}, {"charges": "+2/+1", "above_valence_band_eV": 2.62, "below_conduction_band_eV": 2.41}, {"charges": "+1/0", "above_valence_band_eV": 3.85, "below_conduction_band_eV": 1.18}, {"charges": "0/-1", "above_valence_band_eV": 4.8, "below_conduction_band_eV": 0.23}, {"charges": "-1/-2", "above_valence_band_eV": 4.81, "below_conduction_band_eV": 0.22}], "formation_energy_with_fermi_level_at_valence_band_top_eV": {"+5": -9.23, "+4": -8.32, "+3": -7.29, "+2": -5.82, "+1": -3.2, "0": 0.65, "-1": 5.45, "-2": 10.27}, "formation_energy_with_fermi_level_in_mid_gap_eV": -0.79, "growth_for_these_energies": {"favours_the_defect": "most", "chemical_potentials_from_elements_at_0_K_eV": {"Co": 0.0, "Li": -2.48}, "in_equilibrium_with": ["elemental Co", "solid CoNb₂O₆ from the Materials Project"]}, "unpaired_electrons": {"+5": 3, "+4": 2, "+3": 1, "+2": 0, "+1": 3, "0": 2, "-1": null, "-2": 4}, "capture_of_a_carrier": {"charge_before": 3, "captures": "electron", "zero_phonon_line_eV": 3.56, "relaxation_energy_eV": 0.68, "mean_phonon_energy_meV": 76, "huang_rhys_factor": 8.9, "classical_barrier_to_nonradiative_capture_eV": 3.05, "emission_peak_if_radiative_eV": 2.88, "emission_width_at_300_K_eV": 0.57}}, "bader_charges": {"method": "Bader's partition of r²SCAN's density in our DFT code, on VASP's structures and spins, in units of e. They are usually much smaller than formal charges.", "by_the_cell's_charge": {"+5": {"guest": 1.81, "atom_that_it_replaces": 0.91, "nearest_neighbours": [{"element": "O", "count": 6, "mean_charge": -1.02, "in_the_perfect_crystal": -1.26}]}, "+4": {"guest": 1.78, "atom_that_it_replaces": 0.91, "nearest_neighbours": [{"element": "O", "count": 6, "mean_charge": -1.09, "in_the_perfect_crystal": -1.26}]}, "+3": {"guest": 1.71, "atom_that_it_replaces": 0.91, "nearest_neighbours": [{"element": "O", "count": 6, "mean_charge": -1.15, "in_the_perfect_crystal": -1.26}]}, "+2": {"guest": 1.52, "atom_that_it_replaces": 0.91, "nearest_neighbours": [{"element": "O", "count": 6, "mean_charge": -1.2, "in_the_perfect_crystal": -1.26}]}, "+1": {"guest": 1.41, "atom_that_it_replaces": 0.91, "nearest_neighbours": [{"element": "O", "count": 6, "mean_charge": -1.26, "in_the_perfect_crystal": -1.26}]}, "0": {"guest": 1.11, "atom_that_it_replaces": 0.91, "nearest_neighbours": [{"element": "O", "count": 6, "mean_charge": -1.26, "in_the_perfect_crystal": -1.26}]}, "−1": {"guest": 1.09, "atom_that_it_replaces": 0.91, "nearest_neighbours": [{"element": "O", "count": 6, "mean_charge": -1.27, "in_the_perfect_crystal": -1.26}]}, "−2": {"guest": 1.07, "atom_that_it_replaces": 0.91, "nearest_neighbours": [{"element": "O", "count": 6, "mean_charge": -1.28, "in_the_perfect_crystal": -1.26}]}}}, "second_code": {"method": "Our DFT code repeated the stable states in r²SCAN as single points on VASP's structures and spins, with its own PAW files and its own energies of the elements. It then searched each for a lower electronic state, with the spin free and the atoms held. The structures, the band edges, any change in a larger supercell and any hydrogen-like estimate are taken from the first calculation, so those aren't checked.", "levels_above_valence_band": {"(+5/+4)": {"VASP_eV": 0.91, "dft_eV": 0.95, "difference_as_percent_of_the_gap": 0.9}, "(+4/+3)": {"VASP_eV": 1.03, "dft_eV": 1.09, "difference_as_percent_of_the_gap": 1.3}, "(+3/+2)": {"VASP_eV": 1.47, "dft_eV": 1.56, "difference_as_percent_of_the_gap": 1.8}, "(+2/+1)": {"VASP_eV": 2.62, "dft_eV": 2.58, "difference_as_percent_of_the_gap": -0.7}, "(+1/0)": {"VASP_eV": 3.85, "dft_eV": 3.96, "difference_as_percent_of_the_gap": 2.1}, "(0/−1)": {"VASP_eV": 4.8, "dft_eV": 4.87, "difference_as_percent_of_the_gap": 1.4}, "(−1/−2)": {"VASP_eV": 4.81, "dft_eV": 4.86, "difference_as_percent_of_the_gap": 0.9}}, "formation_energy_from_the_elements_in_mid_gap": {"VASP_eV": 1.74, "dft_eV": 1.69, "difference_as_percent": -2.6}, "search_by_charge": {"+5": "It found no state more than 0.05 eV lower.", "+4": "It found no state more than 0.05 eV lower.", "+3": "It found no state more than 0.05 eV lower.", "+2": "It found no state more than 0.05 eV lower.", "+1": "It found no state more than 0.05 eV lower.", "0": "It found no state more than 0.05 eV lower.", "−1": "It found no state more than 0.05 eV lower.", "−2": "It found no state more than 0.05 eV lower."}}, "g0w0": {"method": "Our DFT code ran G₀W₀ from r²SCAN, without spin–orbit coupling, on the host's own cell, with a k-mesh of 3×3×3, and on the defect's closed shells, with the supercell's 80 sites and one k-point. A closed shell's quasiparticle gives the level with the atoms held, and our own code corrects that for the cell's size, taking its charge as a point. VASP's energy of the relaxation that follows is added where an electron leaves, and subtracted where one arrives. A level that takes several electrons at once is the mean of its steps. These levels weren't converged in the cell's size or checked against measurements, and a d or f level can depend strongly on the functional from which G₀W₀ starts.", "host's_gap_eV": 5.3, "levels": {"(+3/+2)": {"r²SCAN's_level_as_percent_of_HSE06's_gap": 29, "G₀W₀'s_level_above_its_valence_band_eV": 1.44, "as_percent_of_its_gap": 27, "steps": [{"from_charge": 2, "to_charge": 3, "G₀W₀'s_level_with_the_atoms_held_eV": 0.79, "r²SCAN's_relaxation_energy_eV": 0.65}]}}}}, "HSE06": {"method": {"name": "HSE06 supercell at one k-point, with the atoms relaxed from where r²SCAN left them after a search in PBEsol, and also from where the other hybrid did, and corrected for its size", "program": "Our DFT code, after the semilocal runs in VASP 6.6.1, with our own scripts for the search, the relaxations and the size correction", "known_error": "As it's run here, against 45 measured levels of 3d metals on a site (19 in Si or Ge), this method was 0.18 eV off on average, or 16% of the gap (101% at worst), where guessing mid-gap is 24% off. Any that it didn't find in the gap (7) count as at its edge. That missed our pass mark, since it often mistook the change from one guest to another. As it's run here, 30 levels of 3d metals were 0.18 eV from measured ones on average, or 21% of their mean depth. Any that it didn't find in the gap (5) count as at its edge. The tests of the method as it's run here weren't blind: the calculation, and our rules for which values count, were refined after results on those cases had been seen, though nothing was fitted to them."}, "values": {"host_band_gap_eV": 5.13, "stable_charges": null, "transition_levels": [{"charges": "+3/+2", "above_valence_band_eV": 1.11, "below_conduction_band_eV": 4.02}, {"charges": "+2/+1", "above_valence_band_eV": 1.9, "below_conduction_band_eV": 3.23}, {"charges": "+1/0", "above_valence_band_eV": 4.56, "below_conduction_band_eV": 0.57}, {"charges": "0/-1", "above_valence_band_eV": null, "below_conduction_band_eV": null}, {"charges": "-1/-2", "above_valence_band_eV": null, "below_conduction_band_eV": null}]}}, "DD-RSH-CAM": {"method": {"name": "DD-RSH-CAM supercell at one k-point, with the atoms relaxed from where r²SCAN left them after a search in PBEsol, and also from where the other hybrid did, and corrected for its size", "program": "Our DFT code, after the semilocal runs in VASP 6.6.1, with our own scripts for the search, the relaxations and the size correction", "known_error": "As it's run here, against 42 measured levels of 3d metals on a site (19 in Si or Ge), this method was 0.23 eV off on average, or 19% of the gap (89% at worst), where guessing mid-gap is 24% off. Any that it didn't find in the gap (7) count as at its edge. That missed our pass mark, since it often mistook the change from one guest to another. It gave no value for 3 more. As it's run here, 27 levels of 3d metals were 0.44 eV from measured ones on average, or 51% of their mean depth. We count that as a miss. Any that it didn't find in the gap (7) count as at its edge. It gave no value for 3 more, which may be the harder ones. The tests of the method as it's run here weren't blind: the calculation, and our rules for which values count, were refined after results on those cases had been seen, though nothing was fitted to them."}, "values": {"host_band_gap_eV": 6.19, "stable_charges": null, "transition_levels": [{"charges": "+2/+1", "above_valence_band_eV": 2.59, "below_conduction_band_eV": 3.6}, {"charges": "+1/0", "above_valence_band_eV": 5.41, "below_conduction_band_eV": 0.78}, {"charges": "0/-1", "above_valence_band_eV": 5.49, "below_conduction_band_eV": 0.7, "doubt": "One of its states may have a widely spread carrier, so it is less sure"}, {"charges": "-1/-2", "above_valence_band_eV": 5.52, "below_conduction_band_eV": 0.67, "doubt": "One of its states may have a widely spread carrier, so it is less sure"}], "capture_of_a_carrier": {"charge_before": 2, "captures": "electron", "zero_phonon_line_eV": 3.6, "relaxation_energy_eV": 1.29, "mean_phonon_energy_meV": 75, "huang_rhys_factor": 17.1, "classical_barrier_to_nonradiative_capture_eV": 1.04, "emission_peak_if_radiative_eV": 2.31, "emission_width_at_300_K_eV": 0.77}}}}, "formation_energy_from_the_elements_in_mid_gap": {"about": "The guest comes from its element at 0 K, and any atom that it replaces returns to its own, so no compound limits their chemical potentials. The Fermi level is in the middle of HSE06's gap, and each method has its own lowest charge there. The elements have r²SCAN's structures and magnetic orders in each method, but for weak moments and moves worth under 0.05 eV, and any change that r²SCAN found in a larger supercell is added in each. Unless it's noted otherwise, the r²SCAN and rev-vdW-DF2 values are VASP's, shifted by our DFT code's difference from it on single points in r²SCAN. The HSE06 value comes from the same code and supercells as its levels, with no dispersion forces. The rev-vdW-DF2 value comes from single points in VASP on r²SCAN's structures and spins, at each charge within 0.5 eV of the lowest in r²SCAN. HSE06's and rev-vdW-DF2's formation energies haven't been checked against measurements.", "r²SCAN": {"program": "VASP, shifted towards our DFT code", "charge": 2, "energy_eV": 1.69}, "HSE06": {"no_value": "It isn't settled in this method."}, "rev-vdW-DF2": {"program": "VASP, shifted towards our DFT code", "charge": 2, "energy_eV": 2.14}, "agreement": {"on_the_sign": "they agree", "spread_eV": 0.45, "spread_as_percent_of_the_mean_size": 23}}, "explaining_quantities": {"about": "These are for the first supercell, and the charges that came out stable, except those whose energy is only an estimate. Each functional relaxes from the last one's structure, and stops once it's predicted to gain under 8 meV more (16 in r²SCAN, after its first step), so distances may be a few hundredths of an Å off its own minimum, or still the last one's. One k-point can split bonds that should be equal, by as much as 6% for a soft centre in a narrow gap, and so a splitting of that size doesn't show a real distortion. A guest's move off its site may be false too. Orbitals are Kohn–Sham ones at the supercell's one k-point, which misses the band edges, and count from that functional's own valence-band top with no correction for the cell's charge, so they aren't transition levels. The nearest atoms needn't all be bonded.", "host_band_edges_on_r²SCAN's_structure_with_the_mean_potentials_aligned": {"r²SCAN": {"valence_band_top_eV": 0.0, "conduction_band_bottom_eV": 3.94}, "HSE06": {"valence_band_top_eV": -0.71, "conduction_band_bottom_eV": 4.32}}, "host_static_permittivity_in_r²SCAN_principal_values": [24.3, 39.6, 39.6], "r²SCAN": {"moments_and_shares": "within VASP's atomic spheres", "nearest_atoms_of_the_replaced_atom_Å": {"O": [2.03, 2.03, 2.03, 2.23, 2.23, 2.23]}, "by_charge": {"+5": {"nearest_atoms_Å": {"O": [1.79, 1.79, 1.8, 1.91, 1.91, 1.91]}, "guest_off_its_site_Å": 0.2, "largest_move_of_a_host_atom_Å": 0.32, "the_cell's_moment_μB": 3, "moment_on_the_guest_μB": 1.36, "highest_filled_orbital": {"eV": -0.02, "percent_on_the_guest": 1}, "lowest_empty_orbital": {"eV": 0.69, "percent_on_the_guest": 46}}, "+4": {"nearest_atoms_Å": {"O": [1.76, 1.84, 1.89, 1.9, 1.92, 1.92]}, "guest_off_its_site_Å": 0.21, "largest_move_of_a_host_atom_Å": 0.35, "the_cell's_moment_μB": 2, "moment_on_the_guest_μB": 1.25, "highest_filled_orbital": {"eV": 0.13, "percent_on_the_guest": 43}, "lowest_empty_orbital": {"eV": 0.8, "percent_on_the_guest": 59}}, "+3": {"nearest_atoms_Å": {"O": [1.88, 1.89, 1.9, 1.9, 1.9, 1.9]}, "guest_off_its_site_Å": 0.22, "largest_move_of_a_host_atom_Å": 0.25, "the_cell's_moment_μB": 1, "moment_on_the_guest_μB": 0.9, "highest_filled_orbital": {"eV": 0.27, "percent_on_the_guest": 52}, "lowest_empty_orbital": {"eV": 1.24, "percent_on_the_guest": 76}}, "+2": {"nearest_atoms_Å": {"O": [1.91, 1.91, 1.92, 1.94, 1.95, 1.95]}, "guest_off_its_site_Å": 0.25, "largest_move_of_a_host_atom_Å": 0.2, "the_cell's_moment_μB": 0, "highest_filled_orbital": {"eV": 0.85, "percent_on_the_guest": 74}, "lowest_empty_orbital": {"eV": 3.18, "percent_on_the_guest": 53}}, "+1": {"nearest_atoms_Å": {"O": [2.04, 2.04, 2.04, 2.1, 2.11, 2.12]}, "guest_off_its_site_Å": 0.13, "largest_move_of_a_host_atom_Å": 0.06, "the_cell's_moment_μB": 3, "moment_on_the_guest_μB": 2.65, "highest_filled_orbital": {"eV": 1.84, "percent_on_the_guest": 87}, "lowest_empty_orbital": {"eV": 3.43, "percent_on_the_guest": 75}}, "0": {"nearest_atoms_Å": {"O": [2.08, 2.09, 2.1, 2.11, 2.12, 2.13]}, "guest_off_its_site_Å": 0.25, "largest_move_of_a_host_atom_Å": 0.09, "the_cell's_moment_μB": 2, "moment_on_the_guest_μB": 2.1, "highest_filled_orbital": {"eV": 2.85, "percent_on_the_guest": 85}, "lowest_empty_orbital": {"eV": 3.88, "percent_on_the_guest": 2}}, "-1": {"is_settled": false, "nearest_atoms_Å": {"O": [2.09, 2.09, 2.1, 2.12, 2.12, 2.13]}, "guest_off_its_site_Å": 0.27, "largest_move_of_a_host_atom_Å": 0.11, "the_cell's_moment_μB": 1, "moment_on_the_guest_μB": 2.1, "highest_filled_orbital": {"eV": 3.48, "percent_on_the_guest": 4}, "lowest_empty_orbital": {"eV": 3.83, "percent_on_the_guest": 1}}, "-2": {"nearest_atoms_Å": {"O": [2.1, 2.1, 2.1, 2.12, 2.12, 2.14]}, "guest_off_its_site_Å": 0.27, "largest_move_of_a_host_atom_Å": 0.12, "the_cell's_moment_μB": 4, "moment_on_the_guest_μB": 2.1, "highest_filled_orbital": {"eV": 3.42, "percent_on_the_guest": 1}, "lowest_empty_orbital": {"eV": 3.73, "percent_on_the_guest": 2}}}}, "HSE06": {"moments_and_shares": "Hirshfeld's and Voronoi's, in our DFT code", "nearest_atoms_of_the_replaced_atom_Å": {"O": [2.06, 2.06, 2.06, 2.24, 2.25, 2.25]}, "by_charge": {"+6": {"is_settled": false, "nearest_atoms_Å": {"O": [1.82, 1.84, 1.85, 1.88, 1.91, 1.92]}, "guest_off_its_site_Å": 0.43, "largest_move_of_a_host_atom_Å": 1.04, "the_cell's_moment_μB": 0, "moment_on_the_guest_μB": 1.03, "highest_filled_orbital": {"eV": -0.03, "percent_on_the_guest": 0}, "lowest_empty_orbital": {"eV": 2.6, "percent_on_the_guest": 2}}, "+3": {"is_settled": false, "nearest_atoms_Å": {"O": [1.87, 1.87, 1.88, 1.9, 1.91, 1.92]}, "guest_off_its_site_Å": 0.28, "largest_move_of_a_host_atom_Å": 0.28, "the_cell's_moment_μB": 1, "moment_on_the_guest_μB": 1.09, "highest_filled_orbital": {"eV": -0.06, "percent_on_the_guest": 1}, "lowest_empty_orbital": {"eV": 3.11, "percent_on_the_guest": 77}}, "+2": {"is_settled": false, "nearest_atoms_Å": {"O": [1.87, 1.99, 2.03, 2.04, 2.06, 2.11]}, "guest_off_its_site_Å": 0.13, "largest_move_of_a_host_atom_Å": 0.2, "the_cell's_moment_μB": 4, "moment_on_the_guest_μB": 3.17, "highest_filled_orbital": {"eV": 0.08, "percent_on_the_guest": 13}, "lowest_empty_orbital": {"eV": 3.53, "percent_on_the_guest": 79}}, "+1": {"is_settled": false, "nearest_atoms_Å": {"O": [2.06, 2.05, 2.06, 2.17, 2.17, 2.17]}, "guest_off_its_site_Å": 0.05, "largest_move_of_a_host_atom_Å": 0.06, "the_cell's_moment_μB": 3, "moment_on_the_guest_μB": 2.69, "highest_filled_orbital": {"eV": 0.99, "percent_on_the_guest": 76}, "lowest_empty_orbital": {"eV": 5.11, "percent_on_the_guest": 10}}, "0": {"is_settled": false, "nearest_atoms_Å": {"O": [2.15, 2.15, 2.15, 2.16, 2.16, 2.17]}, "guest_off_its_site_Å": 0.28, "largest_move_of_a_host_atom_Å": 0.1, "the_cell's_moment_μB": 2, "moment_on_the_guest_μB": 2.15, "highest_filled_orbital": {"eV": 3.57, "percent_on_the_guest": 57}, "lowest_empty_orbital": {"eV": 5.15, "percent_on_the_guest": 1}}, "-1": {"is_settled": false, "nearest_atoms_Å": {"O": [2.14, 2.15, 2.15, 2.17, 2.17, 2.17]}, "guest_off_its_site_Å": 0.3, "largest_move_of_a_host_atom_Å": 0.11, "the_cell's_moment_μB": 1, "moment_on_the_guest_μB": 2.15, "highest_filled_orbital": {"eV": 4.3, "percent_on_the_guest": 4}, "lowest_empty_orbital": {"eV": 5.02, "percent_on_the_guest": 1}}, "-2": {"is_settled": false, "nearest_atoms_Å": {"O": [2.14, 2.15, 2.17, 2.18, 2.18, 2.18]}, "guest_off_its_site_Å": 0.28, "largest_move_of_a_host_atom_Å": 0.12, "the_cell's_moment_μB": 4, "moment_on_the_guest_μB": 2.13, "highest_filled_orbital": {"eV": 4.22, "percent_on_the_guest": 0}, "lowest_empty_orbital": {"eV": 4.93, "percent_on_the_guest": 1}}}}, "DD-RSH-CAM": {"moments_and_shares": "Hirshfeld's and Voronoi's, in our DFT code", "nearest_atoms_of_the_replaced_atom_Å": {"O": [2.08, 2.08, 2.08, 2.25, 2.26, 2.26]}, "by_charge": {"+6": {"is_settled": false, "nearest_atoms_Å": {"O": [1.9, 1.97, 1.98, 1.98, 1.98, 1.99]}, "guest_off_its_site_Å": 0.35, "largest_move_of_a_host_atom_Å": 0.93, "the_cell's_moment_μB": 4, "moment_on_the_guest_μB": 3.4, "highest_filled_orbital": {"eV": 0.29, "percent_on_the_guest": 2}, "lowest_empty_orbital": {"eV": 5.67, "percent_on_the_guest": 45}}, "+2": {"is_settled": false, "nearest_atoms_Å": {"O": [1.91, 1.98, 2.01, 2.03, 2.04, 2.06]}, "guest_off_its_site_Å": 0.16, "largest_move_of_a_host_atom_Å": 0.22, "the_cell's_moment_μB": 4, "moment_on_the_guest_μB": 3.41, "highest_filled_orbital": {"eV": -0.08, "percent_on_the_guest": 0}, "lowest_empty_orbital": {"eV": 5.75, "percent_on_the_guest": 57}}, "+1": {"is_settled": false, "nearest_atoms_Å": {"O": [2.07, 2.07, 2.07, 2.17, 2.18, 2.18]}, "guest_off_its_site_Å": 0.04, "largest_move_of_a_host_atom_Å": 0.07, "the_cell's_moment_μB": 3, "moment_on_the_guest_μB": 2.79, "highest_filled_orbital": {"eV": 0.16, "percent_on_the_guest": 50}, "lowest_empty_orbital": {"eV": 6.22, "percent_on_the_guest": 0}}, "0": {"is_settled": false, "nearest_atoms_Å": {"O": [2.05, 2.06, 2.06, 2.17, 2.19, 2.2]}, "guest_off_its_site_Å": 0.05, "largest_move_of_a_host_atom_Å": 0.11, "the_cell's_moment_μB": 2, "moment_on_the_guest_μB": 2.77, "highest_filled_orbital": {"eV": 4.04, "percent_on_the_guest": 1}, "lowest_empty_orbital": {"eV": 6.2, "percent_on_the_guest": 0}}, "-1": {"is_settled": false, "nearest_atoms_Å": {"O": [2.05, 2.06, 2.06, 2.17, 2.18, 2.22]}, "guest_off_its_site_Å": 0.06, "largest_move_of_a_host_atom_Å": 0.15, "the_cell's_moment_μB": 1, "moment_on_the_guest_μB": 2.77, "highest_filled_orbital": {"eV": 4.66, "percent_on_the_guest": 0}, "lowest_empty_orbital": {"eV": 6.12, "percent_on_the_guest": 0}}, "-2": {"is_settled": false, "nearest_atoms_Å": {"O": [2.04, 2.06, 2.08, 2.18, 2.2, 2.21]}, "guest_off_its_site_Å": 0.06, "largest_move_of_a_host_atom_Å": 0.15, "the_cell's_moment_μB": 4, "moment_on_the_guest_μB": 2.77, "highest_filled_orbital": {"eV": 4.67, "percent_on_the_guest": 0}, "lowest_empty_orbital": {"eV": 5.99, "percent_on_the_guest": 0}}}}}, "structure": {"host": {"relaxed_in": "r²SCAN", "relaxed_by": "our DFT code", "cell": {"a": 5.138, "c": 13.884}, "sites": [["Li", "6a", 0, 0, 0], ["Nb", "6a", 0, 0, 0.2181], ["O", "18b", 0.0448, 0.3435, 0.2812]], "starting_structure": "a measured one from the Crystallography Open Database"}, "defect_in_r²SCAN": {"supercell_vectors_Å": [[-5.138, -8.899, 0.0], [-10.275, 0.0, 0.0], [-5.138, -2.966, -9.256]], "the_16_nearest_atoms_from_the_guest_by_charge_Å": {"+5": [["O", 1.59, -0.02, -0.84], ["O", -0.78, 1.39, -0.83], ["O", -0.82, -1.37, -0.83], ["O", 0.83, 1.18, 1.25], ["O", 0.61, -1.31, 1.25], ["O", -1.44, 0.12, 1.26], ["Nb", 0.0, 0.0, 2.95], ["Nb", -2.66, 1.59, 0.47], ["Nb", -0.05, -3.1, 0.47], ["Nb", 2.7, 1.52, 0.47], ["O", 1.51, -2.8, -0.94], ["O", 1.67, 2.71, -0.94], ["O", -3.18, 0.09, -0.94], ["Li", 2.58, -1.48, 2.02], ["Li", -2.58, -1.49, 2.02], ["Li", -0.01, 2.97, 2.03]], "+4": [["O", 1.54, 0.0, -0.86], ["O", -0.86, -1.39, -0.85], ["O", 0.6, -1.29, 1.24], ["O", -1.44, 0.14, 1.22], ["O", -0.86, 1.47, -0.88], ["O", 0.81, 1.22, 1.24], ["Nb", -0.01, 0.03, 2.93], ["Nb", -0.08, -3.07, 0.44], ["Nb", 2.67, 1.55, 0.46], ["Nb", -2.65, 1.62, 0.43], ["O", 1.51, -2.79, -0.96], ["O", 1.68, 2.75, -0.97], ["O", -3.27, 0.11, -0.96], ["Nb", 0.02, 3.0, -1.86], ["Nb", -2.68, -1.41, -1.89], ["Li", 2.57, -1.46, 2.03]], "+3": [["O", -0.84, -1.43, -0.88], ["O", -0.83, 1.45, -0.89], ["O", 0.82, 1.2, 1.22], ["O", -1.45, 0.1, 1.22], ["O", 1.68, -0.01, -0.89], ["O", 0.65, -1.31, 1.22], ["Nb", 0.01, 0.0, 2.9], ["Nb", -2.63, 1.58, 0.43], ["Nb", -0.04, -3.07, 0.43], ["Nb", 2.69, 1.49, 0.43], ["O", -3.24, 0.09, -0.98], ["O", 1.7, 2.77, -0.97], ["O", 1.54, -2.86, -0.99], ["Nb", 2.56, -1.53, -1.87], ["Nb", 0.06, 2.98, -1.87], ["Nb", -2.61, -1.44, -1.87]], "+2": [["O", 0.83, 1.23, 1.21], ["O", 0.65, -1.33, 1.21], ["O", -1.48, 0.1, 1.21], ["O", 1.71, -0.01, -0.93], ["O", -0.85, 1.48, -0.93], ["O", -0.87, -1.48, -0.92], ["Nb", 0.0, 0.0, 2.84], ["Nb", -2.62, 1.55, 0.4], ["Nb", -0.04, -3.04, 0.4], ["Nb", 2.66, 1.49, 0.4], ["O", 1.7, 2.77, -1.02], ["O", 1.54, -2.87, -1.03], ["O", -3.25, 0.09, -1.03], ["Nb", 2.54, -1.5, -1.88], ["Nb", 0.02, 2.95, -1.88], ["Nb", -2.58, -1.45, -1.88]], "+1": [["O", 1.84, 0.05, -0.87], ["O", -0.89, -1.61, -0.87], ["O", -0.95, 1.58, -0.88], ["O", -1.55, 0.13, 1.41], ["O", 0.69, -1.41, 1.41], ["O", 0.89, 1.29, 1.42], ["Nb", 0.0, 0.01, 2.93], ["Nb", -2.6, 1.53, 0.56], ["Nb", 0.01, -3.02, 0.56], ["Nb", 2.63, 1.52, 0.56], ["O", -3.25, 0.07, -0.88], ["O", 1.57, -2.85, -0.88], ["O", 1.69, 2.79, -0.87], ["Nb", 2.57, -1.5, -1.76], ["Nb", -2.59, -1.47, -1.76], ["Nb", 0.02, 2.99, -1.76]], "0": [["O", -0.89, -1.61, -0.98], ["O", -0.94, 1.58, -0.99], ["O", 1.86, 0.04, -0.98], ["O", -1.61, 0.07, 1.37], ["O", 0.77, -1.43, 1.37], ["O", 0.88, 1.38, 1.36], ["Nb", 0.01, 0.01, 2.79], ["Nb", -2.54, 1.48, 0.43], ["Nb", 0.02, -2.95, 0.43], ["Nb", 2.57, 1.49, 0.44], ["O", -3.24, 0.08, -1.02], ["O", 1.57, -2.85, -1.02], ["O", 1.7, 2.79, -1.0], ["Nb", -2.57, -1.47, -1.89], ["Nb", 2.58, -1.48, -1.88], ["Nb", 0.02, 2.98, -1.88]], "-1, not settled": [["O", -0.95, 1.57, -1.01], ["O", -0.9, -1.61, -0.99], ["O", 1.85, 0.02, -1.0], ["O", 0.86, 1.38, 1.35], ["O", -1.63, 0.05, 1.36], ["O", 0.74, -1.45, 1.38], ["Nb", 0.03, -0.01, 2.74], ["Nb", -2.54, 1.46, 0.41], ["Nb", 2.56, 1.44, 0.38], ["Nb", 0.04, -2.99, 0.36], ["O", 1.57, -2.8, -0.99], ["O", 1.68, 2.78, -1.02], ["O", -3.25, 0.06, -1.03], ["Nb", -2.57, -1.49, -1.9], ["Nb", 0.01, 2.97, -1.91], ["Nb", 2.63, -1.49, -1.96]], "-2": [["O", 1.85, 0.01, -1.0], ["O", -0.94, 1.6, -0.98], ["O", -0.87, -1.63, -1.0], ["O", -1.62, 0.01, 1.36], ["O", 0.86, 1.37, 1.37], ["O", 0.74, -1.47, 1.37], ["Nb", 0.03, -0.03, 2.74], ["Nb", -2.51, 1.4, 0.36], ["Nb", 2.56, 1.42, 0.37], ["Nb", 0.03, -3.01, 0.37], ["O", 1.58, -2.84, -0.98], ["O", -3.25, 0.05, -1.01], ["O", 1.71, 2.77, -1.02], ["Nb", -2.53, -1.51, -1.95], ["Nb", 0.06, 2.96, -1.96], ["Nb", 2.62, -1.52, -1.96]]}}}, "notes": {"on all the methods": ["Charges from +6 to −2 were calculated, in a supercell of 80 atoms whose images lie 10.3 Å apart. There, at one mean-value k-point, away from Γ, VASP relaxed 123 defect structures with PBEsol, and then, with r²SCAN, the best at each charge that the defect held. A relaxation stops, often at its first step in the second functional, once it is predicted to gain under 4 meV more in the first or 8 meV in the second (16 after its first step), and that gain is counted. One that runs out of steps may have up to 50 meV left. The size correction (after Kumagai and Oba) uses a static permittivity of 24 to 40 by axis. Of the structures in PBEsol, 56 began from random distortions, at charges of +5, +4, +3, +2, +1, 0, −1 and −2, and six of these came to no usable end. Where PBEsol left other forms near the best there, the lowest few were relaxed in r²SCAN too. That stage found no clearly lower state that is counted.", "With r²SCAN, VASP also ran the states that are stable or nearly so in a larger supercell, of 190 atoms whose images lie 13.7 Å apart, but not every run there finished and came to rest. So they all keep the first cell's energies.", "Only the nearest neighbours are listed, so longer bonds may be left out.", "Every value leaves out spin–orbit coupling, which in r²SCAN narrows the host's gap by 0.04 eV (1%).", "The host was relaxed with its symmetry kept. On a coarser k-mesh that both codes took, VASP's gap with the supercell's PAW files differs from our DFT code's in HSE06 by −0.108 eV (−2.2%), and in DD-RSH-CAM by −0.125 eV (−2.1%). The conduction-band bottom is set by our DFT code's gap, so depths below it from VASP's cells would change by as much against VASP's own.", "DD-RSH-CAM's share of exact exchange comes from the electronic permittivity in r²SCAN, and wasn't made self-consistent. Fitted to the screening in the random-phase approximation on r²SCAN's bands, its inverse range is 1.40 Å⁻¹.", "The search can still miss a lower structure. In 91 settled defects of a random sample, twelve further random starting structures at each charge that they held lowered the least energy at some Fermi level by over 0.1 eV in 11, in r²SCAN's first supercell. The median of those falls was 0.4 eV (17% of the gap), and the largest 1.9 eV. Counting unstable charges too, 27 of 424 states fell by over 0.1 eV. This record's values include no such further random structures.", "To scale any error here, 0.1 eV is 2% of this crystal's gap in HSE06. The tests and other runs of ours that the methods' notes cite mostly used earlier builds of the programs."], "on r²SCAN": ["Aligned by the mean electrostatic potential, HSE06's valence-band top lies 0.71 eV below r²SCAN's, and its conduction-band bottom 0.38 eV above r²SCAN's, whose gap is 3.94 eV with the supercell's settings. Unless it is said below, a deep level stays put while those edges move, so its depth changes by that edge's shift.", "At a charge of −1 and −2 the electron has a wide orbital made of the band's own states, so that electron's energy is counted from the conduction-band bottom, and moves with it from r²SCAN to HSE06.", "At a charge of +2, it has 6 O at 1.91 to 1.95 Å, where Li had 6 O at 2.05 to 2.24 Å, and lies 0.3 Å off the site. At a charge of +1, with three unpaired electrons and 90% of the atoms' spin on one Co, it has 6 O at 2.04 to 2.12 Å, where Li had 6 O at 2.05 to 2.24 Å. At a charge of +3, with one unpaired electron and 84% of the atoms' spin on one Co, it has 6 O at 1.88 to 1.90 Å, where Li had 6 O at 2.05 to 2.24 Å. At a charge of +4, with two unpaired electrons and 61% of the atoms' spin on one Co, it has 6 O at 1.76 to 1.92 Å, where Li had 6 O at 2.05 to 2.24 Å. At a charge of 0, with two unpaired electrons and 84% of the atoms' spin on one Co, it has 6 O at 2.08 to 2.13 Å, where Li had 6 O at 2.05 to 2.24 Å, and lies 0.3 Å off the site.", "At a charge of +3 the defect can capture an electron from the conduction-band bottom, which frees 3.56 eV. The atoms then move, by 1.1 amu^½ Å in mass-weighted distance, and give 0.68 eV to phonons, so the emission peaks at 2.88 eV. Of that relaxation, 0.31 eV is the correction for the cell's size, mostly for the ions' polarisation beyond it. The motion and its forces are only those within the cell. By the forces that set off that motion, the phonons' mean energy is 76 meV, and so the Huang–Rhys factor is 8.9. That makes the band 0.54 eV wide at half its height in the cold, and 0.57 eV at 300 K. The two states' parabolas cross 3.0 eV up, which is the classical barrier to capture without light. Any error in HSE06's gap passes into these energies. Stiff modes rule the phonons' mean energy, so the Huang–Rhys factor is a lower bound. This isn't the light of a transition within Co's own d or f shells, which wasn't calculated. The electron is taken from its band's edge, though by this method it first traps itself in this crystal, by 0.37 eV, which would lower the zero-phonon line by as much. In our tests of an earlier version of this method in GaN, emission peaks were 0.15 to 0.9 eV too low, or 4 to 26% of its gap.", "Where Co has a partly filled d or f shell, its levels are less sure, since r²SCAN misplaces such a shell. The spin isn't settled, since with three unpaired electrons the charge of −1 lies only about 0.01 eV higher than with one. At a charge of +6 a state with four unpaired electrons lay lowest in PBEsol, but had some of its charge in a band. So the one that was kept, with no unpaired electrons, may be an excited state, and that charge more stable than it seems. That near the conduction-band bottom, and at so high a charge, (−1/−2) may not lie in the gap at all, given the error of the correction for the cell's size. At a charge of +5 the correction for the cell's size is 1.4 eV. It takes the charge as a point, and hasn't been tested here at so high a charge, so what rests on that state is less sure than usual.", "No formation energy is given at a charge of +6, where the spin that lay lowest in PBEsol had some of its charge in a band, so that the one that was kept may be an excited state.", "O₂ is taken as no richer than at 1000 K and 1 bar, and all else is at 0 K. With the Fermi level less than 3.20 eV above the valence-band top its energy is below zero, so it would form until it had pushed the Fermi level back.", "By this method, the last electron at a charge of −1 and −2 is bound hardly more deeply, if at all, than one that traps itself in the perfect crystal, which gains 0.37 eV with its self-interaction avoided. So it may belong or pass to the host, and those charges may not be stable. The charges +4 and −1 are stable by 0.06 eV at most, which is within this method's error, so they may not all be stable. Its structure at a charge of +5, −1 and −2 isn't described here, and may differ by bonds that are broken or made. In such a compound of Nb, HSE06's gap may be too wide as well as too narrow, and the levels' depths err with it. The edges' error also passes into the formation energies of charged states, and of those with a shallow or localised carrier.", "The chemical potentials rest on energies at 0 K in r²SCAN, by our DFT code, of the elements, the host and any competing phases, each relaxed within its symmetry and searched for lower magnetic states in small cells. Those phases were picked from lists of known and predicted crystals by earlier calculations and learned potentials' estimates, so one may have been missed. Unmeasured cells that seem to be only the host with a little of the guest weren't counted."], "on HSE06": ["Our DFT code then relaxed the perfect cell and 20 of the defect's structures in HSE06, on the same lattice. The perfect cell's atoms moved by up to 0.06 Å, which gained 0.96 eV, and the defect's structures were given the same moves beforehand. The valence-band top and the gap of 5.13 eV are HSE06's by our DFT code for the crystal's own cell, whose atoms were relaxed likewise, but on a k-mesh and with its symmetry kept. That widened the gap by 0.10 eV.", "At a charge of +6, some of the holes are in a bond between the host's own O atoms. In HSE06 the lowest such bond that we found in the perfect crystal, calculated likewise, has its own level (+2/0) 1.07 eV above the valence-band top. The defect's state in HSE06 lies 0.13 eV higher than it would with such holes in such bonds far away (by that bond's energy in the first supercell), so they are taken as the host's, and that method counts no charge from +6 up. Whether a charge more positive than +3 is stable isn't known.", "A carrier is widely spread in the hybrid. Such an electron's level is less sure, and for interstitial 3d metals in Si has come out too shallow. The levels beside a charge of −2 aren't settled. The levels beside a charge of −1 aren't settled.", "At each structure's end our DFT code searched for a lower electronic state, with the net spin free. The atoms were held in that search, so it can miss a state that is lower only once they have moved. At a charge of +6 the state that counts is that search's, with opposed moments and no net spin, and lies 0.99 eV below the state with no net spin from which the search began, which is part of its gain on relaxing.", "At a charge of +6 the defect was also relaxed from the structure and spin that it has in DD-RSH-CAM, which gave no clearly lower state that it holds tightly. At a charge of +4 the defect was also relaxed from the structure and spin that it has in DD-RSH-CAM, which gave no clearly lower state that it holds tightly. At a charge of +3 the defect was also relaxed from the structure and spin that it has in DD-RSH-CAM, which gave no clearly lower state that it holds tightly. At a charge of 0 the defect was also relaxed from the structure and spin that it has in DD-RSH-CAM, which gave no clearly lower state that it holds tightly. At a charge of −1 the defect was also relaxed from the structure and spin that it has in DD-RSH-CAM, which gave no clearly lower state that it holds tightly. At a charge of −2 the defect was also relaxed from the structure and spin that it has in DD-RSH-CAM, which gave no clearly lower state that it holds tightly.", "As the Fermi level rises through the gap, the defect's charge seems to go from +6 to +3, then +2, then +1, then 0, then −1, then −2. (+6/+3) isn't settled, and came out 0.91 eV above the valence-band top and 4.22 eV below the conduction-band bottom.", "Counting from the valence-band top, the study from r²SCAN's energies, in HSE06's gap of 5.03 eV on r²SCAN's structure, has (+5/+4) at 0.91 eV; (+4/+3) at 1.03 eV; (+3/+2) at 1.47 eV; (+2/+1) at 2.62 eV; (+1/0) at 3.86 eV; (0/−1) at 4.80 eV; (−1/−2) at 4.81 eV.", "At a charge of +3, with one unpaired electron and 88% of the atoms' spin on one Co, it has 6 O at 1.87 to 1.92 Å, where Li had 6 O at 2.09 to 2.26 Å, and lies 0.3 Å off the site. At a charge of +1, with three unpaired electrons and 90% of the atoms' spin on one Co, it has 6 O at 2.05 to 2.17 Å, where Li had 6 O at 2.09 to 2.26 Å. At a charge of 0, with two unpaired electrons and 85% of the atoms' spin on one Co, it has 6 O at 2.16 Å, where Li had 6 O at 2.09 to 2.26 Å, and lies 0.3 Å off the site. At a charge of −1, with one unpaired electron and 61% of the atoms' spin on one Co, it has 6 O at 2.14 to 2.17 Å, where Li had 6 O at 2.09 to 2.26 Å, and lies 0.3 Å off the site.", "The defect's own relaxation in HSE06 gained 4.05 eV at +6, 0.38 eV at +5, 0.29 eV at +4, 0.09 eV at +3, 0.04 eV at +2, 0.04 eV at +1, 0.05 eV at 0, 0.06 eV at −1 and 0.07 eV at −2. At a charge of −1 a carrier has a wide orbital, which in so small a cell gains up to 0.15 eV too much by exchange with itself, so it may be bound that much less.", "Of that relaxation, 0.36 eV is the correction for the cell's size, mostly for the ions' polarisation beyond it. The motion and its forces are only those within the cell. By the forces that set off that motion, the phonons' mean energy is 74 meV, and so the Huang–Rhys factor is 15. That makes the band 0.68 eV wide at half its height in the cold, and 0.72 eV at 300 K. The two states' parabolas cross 1.00 eV up, which is the classical barrier to capture without light. Any error in HSE06's gap passes into these energies. Stiff modes rule the phonons' mean energy, so the Huang–Rhys factor is a lower bound. This isn't the light of a transition within Co's own d or f shells, which wasn't calculated. This hybrid's light, as it's calculated here, wasn't checked against measurement.", "Where Co has a partly filled d or f shell, its levels are less sure, since its starting structures and spins come from semilocal functionals, and a hybrid too can misplace such a shell. At a charge of +6 the correction for the cell's size is 1.7 eV. It takes the charge as a point, and hasn't been tested here at so high a charge, so what rests on that state is less sure than usual.", "In such a compound of Nb, HSE06's gap may be too wide as well as too narrow, and the levels' depths err with it.", "The search can miss holes that are trapped on separate anions, and the hybrid was given a further start for them only where its notes say so, on one choice of atoms. So a state with several holes may lie lower than any here, by some tenths of an eV or more, which would move or add levels on the valence band's side.", "No charge more positive than +6 was calculated, though it may reach one, so a level may be missing, and the formation energy too high."], "on DD-RSH-CAM": ["Our DFT code then relaxed the perfect cell and 20 of the defect's structures in DD-RSH-CAM, on the same lattice. The perfect cell's atoms moved by up to 0.08 Å, which gained 1.75 eV, and the defect's structures were given the same moves beforehand. The valence-band top and the gap of 6.19 eV are DD-RSH-CAM's by our DFT code for the crystal's own cell, whose atoms were relaxed likewise, but on a k-mesh and with its symmetry kept. That widened the gap by 0.16 eV. DD-RSH-CAM's share of exact exchange falls from 100% at short range to 20% at long range, which is the inverse of the crystal's electronic permittivity, and is half way between at 0.3 Å. Where a band edge is made of d levels whose shell isn't full, DD-RSH-CAM's gap can be far too wide: by 1 to 3 eV in the monoxides from MnO to NiO (Liu et al., 2020, J. Phys.: Condens. Matter 32, 015502). In our tests it is 0.7 eV too wide in TiO₂, whose shell is empty, and in LiCoO₂, whose cobalt has no moment, it is 6.5 eV where HSE06 gives 4.2.", "At a charge of +6, some of the holes are in a bond between the host's own O atoms. In DD-RSH-CAM the lowest such bond that we found in the perfect crystal, calculated likewise, has its own level (+2/0) 1.80 eV above the valence-band top. The defect's state in DD-RSH-CAM lies 0.58 eV higher than it would with such holes in such bonds far away (by that bond's energy in the first supercell), so they are taken as the host's, and that method counts no charge from +6 up. Whether a charge more positive than +2 is stable isn't known.", "At each structure's end our DFT code searched for a lower electronic state, with the net spin free. The atoms were held in that search, so it can miss a state that is lower only once they have moved. At a charge of +6 the state that counts is that search's, with four unpaired electrons, and lies 1.20 eV below the state with no net spin from which the search began, which is part of its gain on relaxing. At a charge of +5 the state that counts is that search's, with seven unpaired electrons, and lies 0.81 eV below the state with three unpaired electrons from which the search began, which is part of its gain on relaxing. At a charge of +4 the state that counts is that search's, with six unpaired electrons, and lies 0.04 eV below the state with four unpaired electrons from which the search began, which is part of its gain on relaxing. At a charge of +3 the state that counts is that search's, with five unpaired electrons, and lies 1.05 eV below the state with five unpaired electrons from which the search began, which is part of its gain on relaxing. At a charge of +2 the state that counts is that search's, with four unpaired electrons, and lies 1.39 eV below the state with no net spin from which the search began, which is part of its gain on relaxing.", "At a charge of +6 the defect was also relaxed from the structure and spin that it has in HSE06, which gave no clearly lower state that it holds tightly. At a charge of +5 the defect was also relaxed from the structure and spin that it has in HSE06, which gave no clearly lower state that it holds tightly. At a charge of +4 the defect was also relaxed from the structure and spin that it has in HSE06, which gave no clearly lower state that it holds tightly. At a charge of +3 the defect was also relaxed from the structure and spin that it has in HSE06, which gave no clearly lower state that it holds tightly. At a charge of 0 the defect was also relaxed from the structure and spin that it has in HSE06, which gave no clearly lower state that it holds tightly. At a charge of −2 the defect was also relaxed from the structure and spin that it has in HSE06, which gave no clearly lower state that it holds tightly.", "As the Fermi level rises through the gap, the defect's charge seems to go from +6 to +2, then +1, then 0, then −1, then −2. (+6/+2) isn't settled, and came out 1.67 eV above the valence-band top and 4.52 eV below the conduction-band bottom. It takes more than one electron at once (negative U), and there the charge +5 lies 0.70 eV higher, +4 lies 0.38 eV higher and +3 lies 0.08 eV higher. (+2/+1) lies 2.59 eV above the valence-band top and 3.60 eV below the conduction-band bottom. (+1/0) lies 5.41 eV above the valence-band top and 0.78 eV below the conduction-band bottom. (0/−1) lies 5.49 eV above the valence-band top and 0.70 eV below the conduction-band bottom. (−1/−2) lies 5.52 eV above the valence-band top and 0.67 eV below the conduction-band bottom.", "Counting from the valence-band top, the study from r²SCAN's energies, in HSE06's gap of 5.0 eV, has (+5/+4) at 0.91 eV; (+4/+3) at 1.03 eV; (+3/+2) at 1.47 eV; (+2/+1) at 2.62 eV; (+1/0) at 3.86 eV; (0/−1) at 4.80 eV; (−1/−2) at 4.81 eV. That puts (+5/+4) 4.12 eV, (+4/+3) 4.00 eV, (+3/+2) 3.56 eV, (+2/+1) 2.41 eV, (+1/0) 1.17 eV, (0/−1) 0.23 eV and (−1/−2) 0.22 eV below HSE06's conduction-band bottom.", "At a charge of +2, with four unpaired electrons and 85% of the atoms' spin on one Co, it has 6 O at 1.91 to 2.06 Å, where Li had 6 O at 2.10 to 2.27 Å. At a charge of +1, with three unpaired electrons and 93% of the atoms' spin on one Co, it has 6 O at 2.07 to 2.18 Å, where Li had 6 O at 2.10 to 2.27 Å. At a charge of 0, with two unpaired electrons and 72% of the atoms' spin on one Co, it has 6 O at 2.05 to 2.20 Å, where Li had 6 O at 2.10 to 2.27 Å. At a charge of −1, with one unpaired electron and 57% of the atoms' spin on one Co, it has 6 O at 2.05 to 2.22 Å, where Li had 6 O at 2.10 to 2.27 Å. At a charge of +6, with four unpaired electrons and 85% of the atoms' spin on one Co, it has 6 O at 1.90 to 1.99 Å, where Li had 6 O at 2.10 to 2.27 Å, and lies 0.3 Å off the site, and 3 O atoms have moved 0.8 to 0.9 Å off their sites, and two O have formed a bond of 1.44 Å.", "The defect's own relaxation in DD-RSH-CAM gained 7.97 eV at +6, 1.78 eV at +5, 1.18 eV at +4, 1.33 eV at +3, 1.50 eV at +2, 0.05 eV at +1, 0.52 eV at 0, 0.54 eV at −1 and 0.58 eV at −2.", "At a charge of +2 the defect can capture an electron from the conduction-band bottom, which frees 3.60 eV. The atoms then move, by 1.9 amu^½ Å in mass-weighted distance, and give 1.29 eV to phonons, so the emission peaks at 2.31 eV. Of that relaxation, 0.39 eV is the correction for the cell's size, mostly for the ions' polarisation beyond it. The motion and its forces are only those within the cell. By the forces that set off that motion, the phonons' mean energy is 75 meV, and so the Huang–Rhys factor is 17. That makes the band 0.73 eV wide at half its height in the cold, and 0.77 eV at 300 K. The two states' parabolas cross 1.0 eV up, which is the classical barrier to capture without light. Any error in DD-RSH-CAM's gap passes into these energies. Stiff modes rule the phonons' mean energy, so the Huang–Rhys factor is a lower bound. This isn't the light of a transition within Co's own d or f shells, which wasn't calculated. This hybrid's light, as it's calculated here, wasn't checked against measurement.", "Where Co has a partly filled d or f shell, its levels are less sure, since its starting structures and spins come from semilocal functionals, and a hybrid too can misplace such a shell. At a charge of +6 the correction for the cell's size is 1.6 eV. It takes the charge as a point, and hasn't been tested here at so high a charge, so what rests on that state is less sure than usual.", "The charges 0 and −1 are stable by 0.04 eV at most, which is within this method's error, so they may not all be stable. In the study in r²SCAN, the last electron at a charge of −1 and −2 is bound hardly more deeply, if at all, than one that traps itself in the perfect crystal, which gains 0.37 eV with its self-interaction avoided. So it may belong or pass to the host, and those charges may not be stable.", "No charge more positive than +6 was calculated, though it may reach one, so a level may be missing, and the formation energy too high."]}, "run_times": ["HSE06 single point, with a search for lower states, in our DFT code, 2 runs (80 atoms): 359 to 2,001 s each on 8 vCPUs (AMD EPYC, Intel Xeon).", "HSE06 relaxation, with a search for lower states, in our DFT code, 22 runs (80 atoms): 281 to 5,966 s each on 8 vCPUs (AMD EPYC, Intel Xeon).", "HSE06 band edges of the host in our DFT code (10 atoms): 14 s on 16 vCPUs (AMD EPYC).", "HSE06 relaxation of the host's own cell in our DFT code (10 atoms): 31 s on 8 vCPUs (AMD EPYC).", "HSE06 band edges of the host in our DFT code (10 atoms): 104 s on 8 vCPUs (Intel Xeon).", "DD-RSH-CAM single point, with a search for lower states, in our DFT code, 2 runs (80 atoms): 384 to 1,979 s each on 8 vCPUs (AMD EPYC).", "DD-RSH-CAM relaxation, with a search for lower states, in our DFT code, 22 runs (80 atoms): 386 to 32,861 s each on 8 vCPUs (AMD EPYC, Intel Xeon).", "DD-RSH-CAM band edges of the host in our DFT code (10 atoms): 30 s on 16 vCPUs (AMD EPYC).", "DD-RSH-CAM relaxation of the host's own cell in our DFT code (10 atoms): 57 s on 8 vCPUs (AMD EPYC).", "DD-RSH-CAM band edges of the host in our DFT code (10 atoms): 84 s on 8 vCPUs (Intel Xeon).", "HSE06 single point of a reference in our DFT code, 2 runs (1 to 2 atoms): 10 to 372 s each on 8 vCPUs (AMD EPYC).", "r²SCAN single point, with a search for lower states, in our DFT code, 9 runs (80 atoms): 29 to 935 s each on 8 vCPUs (AMD EPYC, Intel Xeon).", "r²SCAN single point of a reference in our DFT code, 2 runs (1 to 2 atoms): 3 to 17 s each on 8 vCPUs (AMD EPYC).", "G₀W₀ of the host in our DFT code (10 atoms): 11 s on 16 vCPUs (AMD EPYC).", "G₀W₀ of a doped supercell in our DFT code (80 atoms): 131 s on 16 vCPUs (Intel Xeon)."]}